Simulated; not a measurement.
{"formula": "Rb3CdB5O10", "space_group": "P2_1/c", "property": "effective masses", "method": {"name": "r²SCAN without spin–orbit coupling or phonons, as the bare bands' conductivity masses, averaged over each edge's carriers at 300 K", "program": "The DFT code and BoltzTraP2 26.3.1", "known_error": "We have no test on bands as narrow as its holes', whose masses depend strongly on the functional, and whose real carriers often hop as small polarons, while in our tests the electrons' masses of 12 semiconductors were 8% off HSE06's."}, "notes": ["A carrier's mass is the harmonic mean over directions.", "The distance to the next band is the least at one k-point, among the states within 0.1 eV of the edge.", "Coordinates of k are in the reciprocal axes of the conventional cell.", "The remaining notes are on the crystal's structure and ground state.", "The gap in r²SCAN is typically 20 to 30% too narrow, by our tests."], "structure": {"cell": {"a": 7.958, "b": 20.168, "c": 8.374, "beta": 121.59}, "sites": [["Rb", "4e", 0.1649, 0.079, 0.0111], ["Rb", "4e", 0.185, 0.0634, 0.4716], ["Rb", "4e", 0.2183, 0.7456, 0.202], ["Cd", "4e", 0.3335, 0.6068, 0.0076], ["B", "4e", 0.1101, 0.1904, 0.7121], ["B", "4e", 0.3173, 0.5801, 0.3575], ["B", "4e", 0.3204, 0.5772, 0.6535], ["B", "4e", 0.35, 0.2183, 0.3303], ["B", "4e", 0.4725, 0.1627, 0.8854], ["O", "4e", 0.0762, 0.671, 0.8655], ["O", "4e", 0.1534, 0.2413, 0.2331], ["O", "4e", 0.2511, 0.553, 0.471], ["O", "4e", 0.2518, 0.5541, 0.1875], ["O", "4e", 0.2707, 0.5449, 0.7633], ["O", "4e", 0.2626, 0.1457, 0.7753], ["O", "4e", 0.3805, 0.1528, 0.3474], ["O", "4e", 0.4305, 0.6345, 0.7088], ["O", "4e", 0.4424, 0.6337, 0.4257], ["O", "4e", 0.5005, 0.7351, 0.5982]], "relaxed_in": "r²SCAN", "starting_structure": "a calculated one from the Materials Project"}, "values": {"electron_mass_mₑ": 0.6, "electron_masses_by_direction_mₑ": {"at 13° from c": 0.56, "at 13° from the normal to the bc plane": 0.59, "along b": 0.64}, "electron_density_of_states_mass_mₑ": 0.59, "effective_density_of_conduction_states_at_300_K_per_cm3": 1.1e+19, "conduction_bottom_at": "Γ", "distance_to_the_next_conduction_band_eV": 0.13, "hole_mass_mₑ": 6.9, "hole_masses_by_direction_mₑ": {"at 3° from the normal to the bc plane": 3.5, "at 3° from c": 7.6, "along b": 47}, "hole_density_of_states_mass_mₑ": 8.4, "effective_density_of_valence_states_at_300_K_per_cm3": 6.2e+20, "valence_top_at": "near k = (0.19, 0, −0.38)", "distance_to_the_next_valence_band_eV": 0.0}, "ground_state": {"method": "r²SCAN", "program": "dft", "energy_above_hull_meV_per_atom": 0, "magnetic_order": "none"}, "run_times": {"this_property": ["r²SCAN single point with band energies, 6 runs (76 atoms, 10 k-points): from 30 s (bands at 22 k-points) to 8.0 min (bands at 320 k-points) on 16 vCPUs (Intel Xeon), summing to 22 min.", "BoltzTraP2, band interpolation and Boltzmann transport (76 atoms, 16 bands, 553 irreducible k-points): 8 s on 4 vCPUs (AMD EPYC).", "Together these used 5.8 vCPU-hours."]}}